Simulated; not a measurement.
{"formula": "GdCl4", "space_group": "C2/m", "property": "magnetic ground state among collinear orders", "method": {"name": "r²SCAN+rVV10", "program": "dft", "known_error": "On compounds whose moments are Gd's in our tests, it told rightly whether a magnet has a net moment or is an antiferromagnet in 74 of 88, and gave a net moment to 14 of the 68 antiferromagnets. Its competing phases and elements may have used any of our builds. Put on one zero, their energies agreed within 0.13 meV per atom in nine of ten, but about one magnetic run in fifty ended in another state."}, "notes": ["The moments are spins alone, and a site's is that within a sphere whose radius is about 0.4 of its atom's shortest bond.", "The gap of a halide in r²SCAN+rVV10 is typically 25 to 35% too narrow, by our tests."], "caution": "Some of these results are doubtful; see the notes after them.", "values": {"magnetic_order": "antiferromagnetic", "kind_of_order_is_decided_in_this_method": true, "net_moment_μB_per_formula_unit": 0.0, "site_moments_μB": {"Gd": [6.95, -6.95]}, "list_of_orders": [{"order": "spins opposed in all of the Gd–Gd pairs at 4.14 Å, all at 4.23 Å and all at 6.89 Å", "energy_meV_per_magnetic_atom": -1.3}, {"order": "the ground state's order (spins opposed in all of the Gd–Gd pairs at 4.14 Å, all at 4.23 Å and none at 6.89 Å)", "energy_meV_per_magnetic_atom": -1.3}, {"order": "spins opposed in all of the Gd–Gd pairs at 4.14 Å, none at 4.23 Å and all at 6.89 Å", "energy_meV_per_magnetic_atom": -1.0}, {"order": "spins opposed in all of the Gd–Gd pairs at 4.14 Å, none at 4.23 Å and none at 6.89 Å", "energy_meV_per_magnetic_atom": -1.0}, {"order": "parallel spins", "energy_meV_per_magnetic_atom": 0}]}, "structure": {"cell": {"a": 7.242, "b": 12.464, "c": 6.887, "beta": 99.69}, "sites": [["Gd", "4g", 0, 0.1697, 0], ["Cl", "4i", 0.0556, 0, 0.7748], ["Cl", "4i", 0.3911, 0, 0.5731], ["Cl", "8j", 0.1816, 0.2826, 0.7597]], "relaxed_in": "r²SCAN+rVV10", "starting_structure": "a calculated one from the Open Quantum Materials Database"}, "ground_state": {"method": "r²SCAN+rVV10", "program": "dft", "energy_above_hull_meV_per_atom": 81}, "notes_on_the_results": {"notes": ["By their coarse meshes of k-points, the list's energies can be several meV off.", "The crystal's relaxation moved far from the starting structure.", "Spins are opposed in all of the Gd–Gd pairs at 4.14 Å and in all at 4.23 Å. The spins form alternating (110) layers, 2.1 to 4.1 Å apart.", "This is the lowest state found from 17 collinear starts. The list's distances and energies, per Gd, are from rougher runs with fewer k-points, on the structure relaxed from parallel spins. With the full k-points, and relaxed only where that promised a gain, this state lies 1.3 meV per Gd below parallel spins. Relaxing this order promised next to no gain, so its structure is the one to which the parallel start relaxed. The list leaves out further states, from −0.8 up."]}}